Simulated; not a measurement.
{"formula": "SrZn5", "space_group": "P6/mmm", "property": "surface energy and work function", "of": {"face": "(0 0 0 1)", "terminations": ["3 Zn, with SrZn2 at 2.10 Å beneath it as cut", "SrZn2, with 3 Zn at 2.10 Å beneath it as cut"]}, "method": {"name": "r²SCAN on a slab", "program": "dft", "known_error": "In our r²SCAN tests, work functions were 0.2 eV too low on average and up to 0.7 (37 faces of 16 crystals), and five elements' mean surface energies within 21% of measurement; compounds' are untested."}, "notes": ["The surface stress is rough: in our test on one face of a metal, it went from 0.8 to 1.9 N/m with the mesh and the thickness.", "The cut breaks 23.1 Sr–Zn (3.45 Å) and 23.1 Zn–Zn (2.63 Å) bonds per nm², for the two new faces together.", "The slab's two sides differ, so its energy and stress are their means, and any pair of numbers is in the order of the terminations.", "The slab is bare and stoichiometric. A learned potential (PET-OMat) chose its cut and starting positions, from which r²SCAN relaxed it, with its middle held. A reconstruction may have been missed, and no other thickness was tried.", "The remaining notes are on the crystal's structure and ground state.", "A real form can lie above another if it is made at high pressure or temperature. DFT can also misrank two forms, as r²SCAN puts rutile above anatase, and hcp Co above bcc."], "structure": {"cell": {"a": 5.476, "c": 4.2}, "sites": [["Sr", "1a", 0, 0, 0], ["Zn", "2c", "1/3", "2/3", 0], ["Zn", "3g", 0.5, 0, 0.5]], "relaxed_in": "r²SCAN", "starting_structure": "a calculated one from the Materials Project", "slab": {"atoms": 24, "thickness_A": 16.8, "surface_cell": {"a": 5.48, "b": 5.48, "gamma": 120.0}}}, "values": {"mean_surface_energy_J_per_m2": 1.1, "work_function_eV": [4.57, 3.35], "mean_tensile_surface_stress_averaged_over_directions_N_per_m": 1.3, "outer_atoms_move_out_from_slab_middle_A": [{"Zn": 0.08}, {"Sr": 0.27, "Zn": -0.05}]}, "ground_state": {"method": "r²SCAN", "program": "dft", "energy_above_hull_meV_per_atom": 27, "magnetic_order": "none"}, "notes_on_the_results": {"notes": ["The remaining notes are on the crystal's structure and ground state.", "The crystal lies 27 meV per atom above another structure of this formula, a measured one (COD 2310336) in space group Pnma."]}, "run_times": {"this_property": ["The learned potential PET-OMat, first guess at the structure, which DFT may not use (6 atoms): 9 s on 4 vCPUs (AMD EPYC).", "The learned potential PET-OMat, screening and relaxations of candidate slabs, 3 runs (at most 112 atoms): from 36 s (1 face) to 3.0 min (12 faces) on 16 vCPUs, summing to 4.5 min.", "r²SCAN relaxation in a fixed cell, 6 runs (cell with vacuum): from 15 s (24 atoms, 49 k-points, 4 steps) to 3.4 min (60 atoms, 24 k-points, 8 steps) on 16 vCPUs (AMD EPYC), summing to 9.0 min.", "r²SCAN single point, 8 runs: from 18 s (24 atoms, 100 k-points, cell with vacuum) to 3.4 min (60 atoms, 48 k-points, cell with vacuum) on 16 vCPUs (AMD EPYC), summing to 10 min.", "r²SCAN single point, 3 runs (6 atoms): from 18 s (1,600 k-points) to 41 s (1,820 k-points) on 4 vCPUs (AMD EPYC), summing to 96 s.", "Together these used 6.5 vCPU-hours.", "These runs were for 6 cuts of its faces together."]}}